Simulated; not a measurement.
{"step": "NH3* + F* → NH2* + HF*", "face": "η₂-CuAl(001)", "about": "Part of a network of reactions for the thermal atomic layer deposition of CuAl on itself. The slab was cut from the crystal at rev-vdW-DF2's lattice (a = 12.064, b = 4.085, c = 6.914 Å), and is 11.3 Å thick, with its lowest 70% of atoms held and Al and Cu outermost. That cell is monoclinic, with β = 124.9°. In rev-vdW-DF2 it had the lowest surface energy of 43 endings of 6 low-index faces that aren't polar, each in its smallest cell, at chemical potentials midway between those of the film's equilibria with its two neighbouring solids. In rev-vdW-DF2's tests of this slab with Cl, CO and an adatom, a finer k-mesh than the energies' moved an energy of adsorption by up to 0.02 eV (1.6%), a wider cell (where the site was the same) by 0.01 eV (1.1%), and more held layers by 0.05 eV (3.6%), where the percentages are of those energies' mean size. The film is taken to be this form of the crystal, though it may grow in another, or be amorphous.", "method": "Plane-wave PAW DFT in our DFT code. rev-vdW-DF2 made the structures and vibrations, from starts that learned potentials proposed, and r²SCAN+rVV10, optB88-vdW and RPBE are single points on those structures. optB88-vdW is close kin to rev-vdW-DF2, so their agreement shows little, and RPBE has no dispersion, so it binds large fragments too weakly. A star marks what is adsorbed. Each fragment is alone in its cell on a clean face, where a film that grows is crowded and rough. Energies are electronic, with no zero-point energy unless they say so. The slab is Al60Cu55, with its lowest 80 atoms held, in a cell of 1.23 nm² by 27.5 Å, with a dipole correction. Its k-mesh is 2×2 shifted for structures and 3×3 shifted for energies, which are extrapolated from a Gaussian smearing of 0.2 eV. Each energy had a search for lower electronic states. rev-vdW-DF2's also tested for a magnet, and the other methods have spin only where it found one. Wavenumbers are with the slab held still, so by the reduced mass the stretch of a bond to one of its atoms is too low, by up to about half where that atom is much the lighter. Reactants and products are each at their lowest found, and apart, from runs that aren't among those timed here. Atoms count as bonded within 1.22 times the sum of their covalent radii plus 0.1 Å, and hollows of different stacking aren't told apart.", "search": "The learned potential PET-MAD began 18 scans and 40 guesses with the bonds half made, and refined the lowest, which it also tried at 24 other places. Another learned potential climbed from 32 copies of the lowest tops. DFT tried 3 of the lowest paths, and a lower one may exist. Moves between sites and conformers are taken to be faster than the step. One calculator jumped between all these structures, which is the likely cause of any warning on its trajectory's energy.", "known_errors": ["Against 15 barriers of small molecules on Ru, Rh, Ir and NiAl, derived from measurements (three are those of functionals that match molecular beams, one of them RPBE), the mean absolute error was 0.41 eV (46% of the mean size) in rev-vdW-DF2, 0.50 (55%) in r²SCAN+rVV10, 0.35 (39%) in optB88-vdW and 0.16 (18%) in RPBE. On average rev-vdW-DF2 put the 7 from the gas 0.56 eV (77%) too low, the 5 splittings on the surface 0.29 eV (31%) too low and the 3 recombinations 0.28 eV (22%) too high. In rev-vdW-DF2, 29 differences between them of over 0.2 eV (0.87 on average) were 58% off, and 86% had the right sign. So rev-vdW-DF2 missed our pass mark (0.2 eV and 25%, with differences under 50% off and 85% right in sign). RPBE met it. Trends between faces are barely tested. No measured case had a halogen, a precursor or a large ligand, or was on Mo or a silicide.", "A random 162 steps were searched again on PET-MAD alone, about three times as hard and from another seed. In rev-vdW-DF2 its top was over 0.1 eV lower (about 14% of a typical barrier) in 24, and that much higher in 11. Only 10 of the lower ones were converged saddles that lead to the products, and those were at most 0.5 eV lower.", "As a test of the program alone, VASP made r²SCAN+rVV10 single points on the same structures for 1099 steps of smaller fragments without spin. Its barriers differed from our DFT code's by a mean 0.004 eV (0.6% of their mean size), and by at most 0.03."], "outcome": "The top is a saddle that was converged on DFT's forces, with a negative curvature along its mode. DFT relaxations from its two sides gave the structures before and after it. Those could stop at 0.05 eV/Å, so either may be a shelf and no true minimum.", "top_above_the_reactants_eV": {"rev-vdW-DF2": 1.75, "r²SCAN+rVV10": 1.89, "optB88-vdW": 1.78, "RPBE": 1.86, "range": "0.14 eV, 8% of their mean size (0.14 eV without RPBE)"}, "reaction_energy_eV": {"rev-vdW-DF2": 1.35, "r²SCAN+rVV10": 1.48, "optB88-vdW": 1.4, "RPBE": 1.45, "range": "0.13 eV, 9% of their mean size (0.13 eV without RPBE)", "signs": "agree"}, "rates": {"about": "By transition-state theory, at kT/h over the highest in free energy of the top and the two sides, with no tunnelling, diffusion or count of equivalent paths. Where two fragments meet, a constant is per site, and is to be multiplied by both coverages. The adsorbate's atoms vibrate harmonically on a rigid slab, with imaginary modes and those under 50 cm⁻¹ raised to that, which understates the entropy of what is loosely bound.", "°C": [200, 300, 400], "forward": {"rev-vdW-DF2_zero_point_change_to_the_top_eV": -0.09, "rev-vdW-DF2_prefactor_over_the_top_at_300_°C_per_s": "1.0e+12", "log10_rate_constant_per_s": {"rev-vdW-DF2": [-5.7, -2.6, -0.4], "r²SCAN+rVV10": [-7.2, -3.8, -1.4], "optB88-vdW": [-6.0, -2.8, -0.6], "RPBE": [-6.8, -3.5, -1.2], "range": [1.5, 1.2, 1.0], "range_without_RPBE": [1.5, 1.2, 1.0]}}, "backward": {"rev-vdW-DF2_zero_point_change_to_the_top_eV": 0.01, "rev-vdW-DF2_prefactor_over_the_top_at_300_°C_per_s": "6.2e+12", "log10_rate_constant_per_s": {"rev-vdW-DF2": [8.4, 9.2, 9.8], "r²SCAN+rVV10": [8.2, 9.1, 9.6], "optB88-vdW": [8.6, 9.3, 9.9], "RPBE": [8.3, 9.1, 9.7], "range": [0.4, 0.2, 0.3], "range_without_RPBE": [0.4, 0.2, 0.3]}}}, "in_rev-vdW-DF2": {"apart": {"NH3*": "N to 1 Al", "F*": "F to 1 Al", "HF*": "F to 1 Al", "NH2*": "N to 2 Al"}, "along_the_path": {"before": {"eV_against_the_top_on_the_structures_mesh": -1.92, "parting_N1–H2_Å": 1.03, "forming_H2–F5_Å": 2.21, "bonded": "N to 1 Al; F to 1 Al"}, "top": {"eV_against_the_top_on_the_structures_mesh": 0.0, "parting_N1–H2_Å": 1.97, "forming_H2–F5_Å": 0.97, "bonded": "N to 2 Al; F to 1 Al"}, "after": {"eV_against_the_top_on_the_structures_mesh": -0.4, "parting_N1–H2_Å": 3.32, "forming_H2–F5_Å": 1.0, "bonded": "N to 2 Al; F to 1 Al"}}, "at_the_top": {"bonds_to_the_slab_Å": {"N1–Al(s)": [2.03, 2.32], "F5–Al(s)": [2.16]}, "own_bonds_Å": {"N1–H3": 1.03, "N1–H4": 1.03, "H2–F5": 0.97}, "bader_charge_e": -0.96, "bader_charges_e": {"N1": -1.5, "H2": 0.68, "H3": 0.34, "H4": 0.33, "F5": -0.81}, "work_function_eV": {"clean": 4.09, "with_it": 3.79}, "largest_move_of_a_slab_atom_Å": 0.52, "wavenumbers_cm-1": "161i 112 144 154 216 333 396 545 704 819 912 1499 3127 3253 3336", "structure_Å": "N1 0.00 0.00 1.61; H2 1.77 -0.83 1.80; H3 -0.91 -0.25 2.02; H4 0.55 0.36 2.40; F5 2.74 -0.82 1.93; Al(s) -0.09 1.42 0.16; Al(s) 0.08 -1.80 0.15; Al(s) 3.44 -0.34 -0.06"}}, "notes_on_the_results": {"doubts": ["The minimum just before the top, with the reactants side by side, lies 0.17 eV below them apart, so the barrier from there is that much higher."]}, "run_times": ["a search for a fragment's poses with the learned potential PET-MAD (119 atoms): 236 s on 16 vCPUs (AMD EPYC).", "a search for a step's saddles with the learned potential PET-MAD (120 atoms): 2,628 s on 16 vCPUs (AMD EPYC).", "rev-vdW-DF2 search for a saddle and its ends in our DFT code, with the learned potential PET-MAD choosing the steps (120 atoms): 1,188 s on 16 vCPUs (AMD EPYC).", "rev-vdW-DF2 relaxation of a slab in our DFT code (115 atoms): 109 s on 16 vCPUs (Intel Xeon).", "rev-vdW-DF2 single point on a slab in our DFT code, with a search for lower electronic states, 3 runs (115 to 120 atoms): 61 to 807 s each on 16 vCPUs (Intel Xeon).", "r²SCAN+rVV10 single point on a slab in our DFT code, with a search for lower electronic states, 2 runs (115 to 120 atoms): 171 to 513 s each on 16 vCPUs (AMD EPYC, Intel Xeon).", "optB88-vdW single point on a slab in our DFT code, with a search for lower electronic states, 2 runs (115 to 120 atoms): 80 to 266 s each on 16 vCPUs (Intel Xeon).", "RPBE single point on a slab in our DFT code, with a search for lower electronic states, 2 runs (115 to 120 atoms): 43 to 49 s each on 16 vCPUs (AMD EPYC).", "searches for saddles and their ends with a learned potential, and not DFT (120 atoms): 41 s on one shared H100.", "rev-vdW-DF2 force constants of an adsorbate by finite differences in our DFT code (120 atoms): 806 s on 16 vCPUs (Intel Xeon)."]}